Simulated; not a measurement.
{"material": "amorphous Si₃₆Zn₃₄B₃₀ oxide", "family": "silicate glasses and oxynitrides", "design": {"base": "Zn", "second": "B", "second_percent": 30, "third": "Si", "third_percent": 36, "fourth": null, "fourth_percent": 0, "nitrogen": 0}, "nominal_atomic_percent": {"B": 11.95, "O": 60.16, "Si": 14.34, "Zn": 13.55}, "method": "One cell of this glass, which learned potentials quenched from the melt and DFT then relaxed. One cell's values scatter about the glass's. Springs kept the hot anions from pairing. So fast a quench leaves more disorder than a real glass has, and the composition may really crystallise or unmix. VASP then calculated the cells in r²SCAN+rVV10 at one k-point, without spin. A cell counts as relaxed if no force is over 0.15 eV/Å. A learned potential proposes how the ions follow a strain or a field, and directions in which it slides are pinned. That can leave one cell's modulus a fifth too high. The moduli are Voigt's averages, an upper bound. Neighbours are counted within 1.32 times the cation's usual distance to its three nearest anions, and their means are over the cations. The mean bond length averages each kind of bond's median. The formation energy is from the elements' crystals and molecules, whose runs had their own cutoff and k-meshes, with no correction. The electrons' responses are plain r²SCAN's. The spectrum is of independent electrons on a finer mesh, with the empty bands raised by HSE06's shift. Tauc's line is fitted where α is 30,000 to 200,000 per cm, and no gap is given where it ends well below the cells' lowest transitions. The index is at 633 nm, from ε∞ in a finite field, with that spectrum's dispersion.", "check_against_measurements": {"summary": "Against measurements on dense films and bulk glasses of oxides and oxynitrides, this method's mean error, and its root-mean-square error in a change, were: density 1% low and 5% (45 cases); Young's modulus 18% low and 21% (29 cases); index 1% high and 3% (34 cases); dielectric constant κ 3% low and 37% (76 cases); Tauc gap 13% low and 23% (31 cases, and 1 with no value). Over amorphous materials of all sorts, they were 1% high and 2% for 50 bond lengths, and 1% high and 13% for 53 coordination numbers. No formation energy or thermal conductivity was compared.", "properties": {"density": {"bar": "met", "least_change_taken_as_resolved": "12%"}, "Young's modulus": {"bar": "missed, with an error in a change of 21% (23% among films), against a bar of 11% and 64% for predicting no change", "least_change_taken_as_resolved": "26%"}, "refractive index": {"bar": "missed, with an error in a change of 4.1% among films, against a bar of 3.5% and 19% for predicting no change", "least_change_taken_as_resolved": "7%"}, "dielectric constant κ": {"bar": "missed, with an error in a change of 37% (45% among films), against a bar of 15% and 90% for predicting no change", "least_change_taken_as_resolved": "57%"}, "Tauc gap": {"bar": "missed, with an error in a change of 23%, against a bar of 9% and 39% for predicting no change", "least_change_taken_as_resolved": "26%"}, "mean bond length": {"bar": "missed, with an error in a change of 2.7% among films, against a bar of 2% and 22% for predicting no change", "least_change_taken_as_resolved": "4%"}, "mean coordination number": {"bar": "missed, with an error in a change of 13% (15% among films), against a bar of 10% and 69% for predicting no change", "least_change_taken_as_resolved": "17%"}}}, "atoms_in_the_cell": {"B": 12, "O": 60, "Si": 14, "Zn": 14}, "density_g_per_cm3": 3.219, "youngs_modulus_gpa": 68.218, "mean_coordination": 3.85, "mean_bond_length_angstrom": 1.708, "formation_energy_ev_per_atom": -2.435, "static_dielectric_constant": 6.543, "refractive_index": 1.626, "tauc_gap_ev": 4.556, "bulk_modulus_gpa": 58.944, "shear_modulus_gpa": 26.095, "electronic_dielectric_constant": 2.601, "hse06_gap_between_levels_at_gamma_ev": 4.575, "failures": [], "structure_from_the_learned_potential": {"cubic_cell_side_angstrom": 10.752, "positions_angstrom": {"B": [[4.899, 3.04, 3.64], [7.718, 6.609, 4.482], [0.74, 7.265, 5.168], [8.384, 2.393, 3.596], [7.343, 0.888, 4.927], [4.035, 10.322, 2.721], [8.598, 0.221, 6.938], [9.172, 4.261, 0.978], [0.616, 6.339, 7.415], [7.039, 8.48, 10.328], [8.965, 4.791, 3.544], [6.41, 10.04, 3.29]], "O": [[7.181, 6.674, 3.176], [4.979, 3.636, 10.703], [7.79, 1.034, 6.198], [5.956, 9.032, 6.548], [2.0, 6.849, 4.953], [2.606, 4.908, 1.94], [8.865, 1.524, 2.633], [9.608, 5.251, 0.02], [5.307, 4.404, 3.631], [9.107, 4.297, 8.3], [8.095, 3.437, 0.47], [7.223, 2.091, 4.225], [9.135, 3.472, 3.905], [9.688, 0.776, 7.537], [3.91, 3.483, 8.284], [10.587, 6.396, 8.608], [5.599, 0.926, 0.284], [3.806, 10.643, 6.672], [0.776, 1.017, 9.311], [9.772, 8.489, 1.771], [1.642, 5.486, 7.33], [4.409, 5.836, 9.358], [7.751, 7.307, 7.682], [5.191, 10.293, 8.764], [2.159, 2.028, 0.488], [10.377, 3.37, 1.319], [0.816, 4.079, 9.602], [7.268, 10.458, 4.298], [2.988, 0.467, 2.697], [4.214, 5.124, 5.981], [7.346, 9.843, 10.248], [8.883, 5.722, 4.501], [4.373, 2.425, 4.674], [7.232, 1.35, 8.999], [6.422, 4.32, 8.513], [7.938, 7.876, 5.102], [1.273, 10.263, 7.364], [8.467, 9.62, 7.021], [0.786, 1.873, 3.083], [1.957, 10.079, 0.294], [3.206, 7.796, 10.595], [8.906, 5.078, 2.188], [8.133, 7.712, 10.612], [5.112, 10.552, 3.462], [10.745, 7.761, 4.124], [5.801, 8.052, 10.025], [4.486, 6.814, 3.964], [2.241, 2.084, 6.935], [10.195, 9.487, 9.28], [6.669, 5.858, 5.43], [1.625, 7.963, 1.978], [5.019, 2.577, 2.325], [10.561, 0.733, 0.89], [6.732, 9.217, 2.308], [1.842, 0.38, 5.054], [0.187, 7.212, 6.442], [0.623, 10.089, 3.076], [3.76, 8.159, 7.658], [3.91, 9.198, 1.921], [5.09, 6.433, 1.116]], "Si": [[10.316, 1.914, 2.021], [7.453, 8.434, 6.507], [6.278, 0.297, 9.692], [5.186, 5.59, 4.782], [1.252, 0.77, 0.056], [10.2, 4.919, 9.313], [4.954, 4.298, 9.192], [0.061, 10.678, 8.34], [2.645, 8.776, 0.963], [1.591, 0.54, 3.524], [0.274, 8.561, 2.766], [4.631, 7.011, 10.433], [4.647, 9.461, 7.437], [2.32, 0.514, 6.581]], "Zn": [[7.421, 5.434, 7.313], [3.999, 1.854, 0.786], [1.948, 3.599, 8.136], [5.622, 7.653, 2.591], [9.231, 7.862, 8.777], [1.468, 4.011, 0.735], [3.956, 3.137, 6.347], [4.508, 4.665, 1.639], [6.52, 2.592, 1.007], [9.28, 9.648, 0.3], [2.665, 6.269, 3.257], [7.874, 3.085, 9.181], [3.184, 6.654, 6.68], [8.4, 7.036, 1.749]]}}, "structure_relaxed_by_dft": {"cubic_cell_side_angstrom": 10.735, "positions_angstrom": {"B": [[4.915, 3.002, 3.646], [7.718, 6.607, 4.477], [0.735, 7.272, 5.166], [8.375, 2.4, 3.598], [7.324, 0.909, 4.93], [4.038, 10.299, 2.726], [8.562, 0.244, 6.953], [9.152, 4.263, 0.976], [0.619, 6.34, 7.412], [7.019, 8.452, 10.297], [8.968, 4.795, 3.544], [6.429, 10.026, 3.284]], "O": [[7.165, 6.662, 3.171], [4.969, 3.626, 10.694], [7.756, 1.058, 6.208], [5.934, 9.015, 6.518], [1.996, 6.847, 4.949], [2.613, 4.901, 1.936], [8.85, 1.521, 2.637], [9.586, 5.25, 0.013], [5.287, 4.382, 3.625], [9.096, 4.301, 8.266], [8.073, 3.434, 0.473], [7.207, 2.117, 4.228], [9.136, 3.474, 3.902], [9.664, 0.786, 7.548], [3.895, 3.453, 8.278], [10.578, 6.394, 8.608], [5.588, 0.908, 0.285], [3.79, 10.628, 6.661], [0.801, 1.015, 9.283], [9.744, 8.482, 1.755], [1.645, 5.482, 7.324], [4.39, 5.816, 9.339], [7.733, 7.299, 7.674], [5.191, 10.282, 8.734], [2.154, 2.031, 0.502], [10.356, 3.371, 1.315], [0.812, 4.064, 9.587], [7.279, 10.463, 4.289], [3.0, 0.473, 2.695], [4.215, 5.102, 5.976], [7.336, 9.818, 10.225], [8.891, 5.728, 4.503], [4.399, 2.385, 4.689], [7.24, 1.343, 8.993], [6.409, 4.305, 8.499], [7.927, 7.873, 5.095], [1.257, 10.23, 7.337], [8.431, 9.624, 7.024], [0.791, 1.88, 3.07], [1.954, 10.064, 0.296], [3.19, 7.777, 10.573], [8.904, 5.08, 2.187], [8.099, 7.668, 10.58], [5.119, 10.513, 3.471], [10.725, 7.778, 4.125], [5.773, 8.046, 9.986], [4.481, 6.8, 3.958], [2.215, 2.078, 6.907], [10.181, 9.477, 9.28], [6.668, 5.84, 5.425], [1.607, 7.94, 1.969], [5.04, 2.536, 2.331], [10.535, 0.739, 0.869], [6.75, 9.207, 2.29], [1.827, 0.361, 5.035], [0.187, 7.222, 6.444], [0.626, 10.084, 3.037], [3.748, 8.143, 7.652], [3.899, 9.17, 1.928], [5.091, 6.436, 1.11]], "Si": [[10.298, 1.914, 2.013], [7.438, 8.427, 6.502], [6.274, 0.29, 9.675], [5.185, 5.574, 4.773], [1.256, 0.773, 0.051], [10.187, 4.913, 9.293], [4.941, 4.28, 9.179], [0.062, 10.658, 8.329], [2.63, 8.754, 0.963], [1.595, 0.545, 3.508], [0.261, 8.555, 2.752], [4.616, 6.999, 10.405], [4.634, 9.447, 7.418], [2.302, 0.505, 6.561]], "Zn": [[7.418, 5.42, 7.297], [3.998, 1.87, 0.776], [1.93, 3.579, 8.114], [5.608, 7.66, 2.588], [9.216, 7.845, 8.785], [1.468, 4.013, 0.74], [3.958, 3.111, 6.347], [4.525, 4.667, 1.648], [6.527, 2.553, 1.021], [9.255, 9.675, 0.311], [2.649, 6.244, 3.262], [7.863, 3.089, 9.163], [3.197, 6.631, 6.676], [8.374, 7.029, 1.731]]}}, "run_times": ["melt and quench on the learned potential PET-MAD-S 1.6 (with VASP's single points, to correct its pressure), 6 runs (98 to 103 atoms): 7,804 to 8,849 s each on 4 vCPUs (AMD EPYC).", "r²SCAN+rVV10 relaxation in VASP, 6 runs (98 to 103 atoms): 609 to 1,751 s each on 16 vCPUs (AMD EPYC, Intel Xeon).", "r²SCAN response to a field in VASP, 4 runs (98 to 103 atoms): 1,272 to 2,827 s each on 16 vCPUs (AMD EPYC, Intel Xeon).", "r²SCAN+rVV10 force constants in VASP, 4 runs (98 to 103 atoms): 897 to 1,643 s each on 16 vCPUs (AMD EPYC, Intel Xeon).", "r²SCAN+rVV10 elastic constants in VASP, 6 runs (98 to 103 atoms): 1,740 to 2,563 s each on 16 vCPUs (AMD EPYC, Intel Xeon).", "HSE06 levels in VASP, 4 runs (98 to 103 atoms): 156 to 197 s each on 16 vCPUs (AMD EPYC, Intel Xeon).", "r²SCAN optical spectrum in VASP, 4 runs (98 to 103 atoms): 598 to 772 s each on 16 vCPUs (AMD EPYC, Intel Xeon).", "r²SCAN response to a field in VASP (again, by damped steps, as the Born charges had missed their sum rule) (103 atoms): 2,158 s on 16 vCPUs (AMD EPYC)."]}